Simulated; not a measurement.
{"fragment": "N2O", "formula": "N2O", "face": "Mo(110)", "about": "Part of a network of reactions for the thermal atomic layer deposition of Mo on itself. The slab was cut from the crystal at rev-vdW-DF2's lattice (a = 3.149 Å), and is 6.7 Å thick, with its lowest 50% of atoms held. In rev-vdW-DF2's tests of this slab with Cl, CO and an adatom, a finer k-mesh than the energies' moved an energy of adsorption by up to 0.03 eV (1.5%), a wider cell (where the site was the same) by 0.02 eV (0.8%), and more held layers by 0.02 eV (0.9%), where the percentages are of those energies' mean size. ", "method": "Plane-wave PAW DFT. rev-vdW-DF2 made the structures and vibrations, from starts that learned potentials proposed, and r²SCAN+rVV10, optB88-vdW and RPBE are single points on those structures. optB88-vdW is close kin to rev-vdW-DF2, so their agreement shows little, and RPBE has no dispersion, so it binds large fragments too weakly. A star marks what is adsorbed. Each fragment is alone in its cell on a clean face, where a film that grows is crowded and rough. Energies are electronic, with no zero-point energy unless they say so. The slab is Mo64, with its lowest 32 atoms held, in a cell of 1.12 nm² by 22.5 Å, with a dipole correction. Its k-mesh is 2×2 shifted for structures and 3×3 for energies, which are extrapolated from a Gaussian smearing of 0.2 eV. Each energy had a search for lower electronic states. rev-vdW-DF2's also tested for a magnet, and the other methods have spin only where it found one. Free molecules and solids were relaxed in rev-vdW-DF2 too, in cells and meshes of their own, and each method has one cutoff for them and the slab. Atoms count as bonded within 1.22 times the sum of their covalent radii plus 0.1 Å, and hollows of different stacking aren't told apart. Wavenumbers are with the slab held still, so by the reduced mass the stretch of a bond to one of its atoms is too low, by up to about half where that atom is much the lighter.", "search": "The learned potential PET-MAD relaxed 112 starts, which were made by bringing the free molecule down onto the face, and as that could put its centre on the slab, 48 more that were docked. It then tried 64 changes to the lowest. Another learned potential relaxed 144 more starts. DFT relaxed 3 of the proposed structures.", "known_errors": ["Against 9 binding energies of H, O and small molecules on Ru, Rh and Ir, derived from measurements, the mean absolute error was 0.33 eV (29% of the mean size) in rev-vdW-DF2, 0.49 (43%) in r²SCAN+rVV10, 0.33 (29%) in optB88-vdW and 0.29 (25%) in RPBE. In rev-vdW-DF2, all of them were too strong. RPBE's error is mostly that of NH₃ and two alkanes, which it binds too weakly or not at all. In rev-vdW-DF2, 7 differences between them of over 0.2 eV (0.61 on average) were 25% off, and 100% had the right sign. So rev-vdW-DF2 missed our pass mark (0.2 eV and 25%, with differences under 50% off and 85% right in sign). Trends between faces are barely tested. No measured case had a halogen, a precursor or a large ligand, or was on Mo or a compound.", "A random 75 early fragments were searched again, about three times as hard and from another seed. In rev-vdW-DF2 that found a state over 0.1 eV lower (3% of a mean formation energy) in 6 of them, by at most 0.8 eV. The larger ones among them had had about 50 to 65 starts on PET-MAD, where later ones have 112."], "first_starts_that_became_something_else_on_PET-MAD": {"N2* + O*": 25}, "run_times": ["a search for a fragment's poses with the learned potential PET-MAD (67 atoms): 565 s on 16 vCPUs (AMD EPYC).", "relaxations with a learned potential, and not DFT (67 atoms): 19 s on one shared H100.", "rev-vdW-DF2 relaxation of a slab, 4 runs (64 to 67 atoms): 29 to 245 s each on 16 vCPUs (AMD EPYC).", "rev-vdW-DF2 single point on a slab, with a search for lower electronic states, 2 runs (64 atoms): 19 to 242 s each on 16 vCPUs (AMD EPYC).", "r²SCAN+rVV10 single point on a slab, with a search for lower electronic states (64 atoms): 123 s on 16 vCPUs (AMD EPYC).", "optB88-vdW single point on a slab, with a search for lower electronic states (64 atoms): 37 s on 16 vCPUs (AMD EPYC).", "RPBE single point on a slab, with a search for lower electronic states (64 atoms): 32 s on 16 vCPUs (AMD EPYC)."]}